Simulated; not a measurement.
{"formula": "Fr2YbBr4", "space_group": "I4/mmm", "property": "band gap under pressure", "method": {"name": "r²SCAN+rVV10, from cells of slightly less and more volume with the shape and atoms relaxed, at 0 K", "program": "dft", "known_error": "In our tests of r²SCAN on nine mostly stiff crystals without moments, the gap's dE/d ln V was on average 1.0 eV from the measured one and its dE/dP 7 meV per GPa, though a soft crystal's error per GPa can be many times that."}, "notes": ["The remaining notes are on the crystal's structure and ground state.", "Nearly all the compounds of Fr from which the hull is built are copies of like elements' compounds, so a missing competing phase is likelier than usual.", "r²SCAN binds trivalent Yb too weakly, by about 0.6 eV for each Yb atom beyond its usual error, and divalent YbCl₂ by 0.4, in our tests against measurement.", "r²SCAN puts ytterbium's filled 4f states too high, so the real gap may be much wider than r²SCAN's.", "With spin–orbit coupling a gap in r²SCAN+rVV10 is usually too narrow, so it needn't be nearer the real one than the gap without."], "caution": "Some of these results are doubtful; see the notes after them.", "values": {"gap_slope_with_pressure_meV_per_GPa": 107, "gap_slope_with_log_volume_eV": -2.0, "least_direct_gap_slope_with_log_volume_eV": -2.0, "hydrostatic_bulk_modulus_GPa": 18.7}, "structure": {"cell": {"a": 5.631, "c": 18.203}, "sites": [["Fr", "4e", 0, 0, 0.3576], ["Yb", "2a", 0, 0, 0], ["Br", "4c", 0, 0.5, 0], ["Br", "4e", 0, 0, 0.158]], "relaxed_in": "r²SCAN+rVV10", "starting_structure": "a guess, made by putting other elements into another crystal's structure, with its cell estimated from like compounds, by learned potentials and a fit to DFT's volumes"}, "ground_state": {"method": "r²SCAN+rVV10", "program": "dft", "energy_above_hull_meV_per_atom": 9, "band_gap_eV": 0.41, "band_gap_with_spin_orbit_eV": 0.0, "magnetic_order": "none"}, "notes_on_the_results": {"notes": ["With 2% less and more volume (steps of 0.02 in ln V), and the shape and atoms relaxed, the pressure changes by +0.39 and −0.35 GPa, which is a bulk modulus of 18.7 GPa. Each 1% of volume changes a by 0.32% and c by 0.36%.", "The r²SCAN+rVV10 gap changes by +41 meV when squeezed and by −39 meV when stretched, so dE/d ln V is −2.00 eV and dE/dP is 107.0 meV per GPa.", "The gap stays direct, so the least direct gap has nearly the same slope.", "Spin–orbit coupling closes the gap in r²SCAN+rVV10, so these values, which leave it out, may be far off.", "The remaining notes are on the crystal's structure and ground state.", "Spin–orbit coupling takes the ground state's density of states at the Fermi level from 0.00 to 1.08 per eV per atom."]}, "run_times": {"this_property": ["r²SCAN+rVV10 relaxation in a fixed cell, 5 runs (7 atoms, 147 k-points): from 13 s (1 step) to 39 s (4 steps) on 16 vCPUs (Intel Xeon), summing to 2.3 min.", "r²SCAN+rVV10 single point with band energies, 3 runs (7 atoms): from 24 s (72 k-points, bands at 31 k-points) to 25 s (100 k-points, bands at 20 k-points) on 4 vCPUs (AMD EPYC), summing to 73 s.", "Together these used 42 vCPU-minutes."]}}